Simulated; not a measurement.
{"formula": "Sr2FeIr2", "space_group": "Immm", "property": "electric field gradients and quadrupole couplings", "method": {"name": "r²SCAN", "program": "dft", "known_error": "These runs use the DFT code's usual PAW data, as the ground state did."}, "notes": ["The gradients are for atoms at rest. Vzz is the tensor's principal value of largest size. A coupling is the size of eQVzz/h, for the isotope's tabulated quadrupole moment Q (Stone, IAEA, INDC(NDS)-0833, 2021).", "Spin–orbit coupling is left out, which can move the gradients at and beside Ir. In our tests it moved some heavy elements' by next to nothing, and Bi's in Bi₂Se₃ by over half.", "The remaining notes are on the crystal's structure and ground state.", "r²SCAN puts the magnetic metals Cr, Fe and Co too low in energy beside many of their compounds, so one that has been made can seem unstable, most of all where that element is among its competing phases.", "r²SCAN can give a metal moments that are too large, or that the real one lacks, and can choose the wrong order."], "caution": "Some of these results are doubtful; see the notes after them.", "values": {"sites": {"Sr": {"Vzz_1e21_V_per_m2": -9.08, "asymmetry": 0.74, "isotope": "87Sr", "quadrupole_coupling_size_MHz": 67.0, "highest_NQR_line_MHz": 10.6}, "Fe": {"Vzz_1e21_V_per_m2": -7.84, "asymmetry": 0.34}, "Ir": {"Vzz_1e21_V_per_m2": -22.0, "asymmetry": 0.72, "Vzz_axis": "along b (towards a neighbouring Ir)", "isotope": "191Ir", "quadrupole_coupling_size_MHz": 433, "highest_NQR_line_MHz": 235}}}, "structure": {"cell": {"a": 4.26, "b": 5.377, "c": 9.751}, "sites": [["Sr", "4i", 0, 0, 0.3007], ["Fe", "2b", 0, 0.5, 0.5], ["Ir", "4g", 0, 0.2595, 0]], "relaxed_in": "r²SCAN", "starting_structure": "a calculated one from the Alexandria database"}, "ground_state": {"method": "r²SCAN", "program": "dft", "energy_above_hull_meV_per_atom": 77, "magnetic_order": "ferrimagnetic"}, "notes_on_the_results": {"notes": ["By Löwdin's projections in the DFT code, Ir's d orbitals hold 8.14 electrons, and dxy + dx²−y² − (dxz + dyz)/2 − dz² is +0.25, with z along the axis of Vzz. These counts move charge from anions to cations, so they compare only between sites with like neighbours, and to about 0.03 electron. A positive imbalance makes Vzz more positive, but uneven p orbitals, which aren't counted, often outweigh it.", "The gradient at Ir is less sure than the known error says.", "At Sr and Fe, a coarser mesh of k-points may change the gradient by up to a quarter, or by 0.04 × 10²¹ V/m² where it is small.", "The gradients are those of the magnetic state, whose order, uneven filling of the orbitals or slight distortion can give a site a gradient or an asymmetry that the structure's symmetry forbids. Where it makes a site's atoms differ, the largest is given. Vzz runs from −7.84 to −7.50 at Fe. An NQR line leaves out the hyperfine field of that order, which would split it."]}, "run_times": {"this_property": ["r²SCAN single point with electric field gradients (10 atoms, 1,800 k-points, spin-polarised): 7.4 min on 16 vCPUs (Intel Xeon).", "r²SCAN single point with electric field gradients on a coarser k-mesh as a check (10 atoms, 968 k-points, spin-polarised): 2.5 min on 16 vCPUs (Intel Xeon).", "r²SCAN single point (10 atoms, 432 k-points, spin-polarised): 51 s on 16 vCPUs (AMD EPYC).", "Together these used 2.9 vCPU-hours."]}}